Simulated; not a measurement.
{"material": "amorphous Ge₂₅Se₆₃Te₁₂", "nominal_atomic_percent": {"Ge": 25.0, "Se": 63.0, "Te": 12.0}, "how_its_cells_were_made": "A learned potential (a NEP) cooled 6 melts of about 100 atoms (starting temperature 1200 K) at 0.7 K/ps, under 0.3 GPa, and another, PET-MAD, annealed them. VASP, in r²SCAN+rVV10 without spin, then relaxed each glass's atoms and volume at 0 K. The melts were cooled under a load, which was chosen to bring six trial glasses near their measured densities. So fast a quench leaves more disorder than a real glass has, and the composition may really crystallise or unmix.", "cell": "Number 2 of 6. One cell's values scatter about the glass's.", "atoms_in_the_cell": {"Ge": 25, "Se": 63, "Te": 12}, "structure": {"method": "A learned potential's quench, last relaxed in r²SCAN+rVV10 by our DFT code.", "cubic_cell_side_angstrom": 14.67, "positions_angstrom": {"Ge": [[7.14, 10.8, 7.45], [11.0, 1.98, 4.46], [2.65, 10.92, 12.79], [12.18, 0.18, 12.7], [2.01, 12.2, 3.16], [2.38, 6.69, 7.56], [3.17, 9.2, 1.24], [7.55, 11.41, 3.84], [7.04, 9.22, 10.62], [4.73, 14.03, 12.72], [9.23, 14.11, 5.02], [4.88, 4.39, 2.18], [10.5, 6.27, 0.13], [5.76, 5.95, 9.01], [3.37, 3.26, 8.1], [13.95, 7.59, 5.67], [2.46, 14.27, 5.39], [14.22, 12.35, 11.3], [7.04, 1.29, 11.42], [13.35, 0.98, 1.41], [12.98, 5.71, 12.2], [14.13, 6.82, 9.53], [3.62, 2.9, 4.59], [11.31, 5.48, 3.64], [4.96, 2.06, 14.35]], "Se": [[0.84, 12.63, 1.11], [12.93, 9.68, 5.11], [11.15, 12.72, 13.04], [1.58, 1.74, 4.88], [3.67, 14.13, 7.45], [2.69, 9.93, 3.44], [4.69, 7.08, 7.22], [12.71, 7.16, 7.66], [11.81, 9.89, 1.44], [5.92, 10.62, 5.41], [7.68, 1.51, 9.17], [9.25, 9.76, 9.97], [3.71, 8.93, 12.1], [9.41, 0.85, 3.11], [14.45, 5.31, 14.08], [1.55, 4.51, 7.19], [7.68, 9.87, 2.06], [7.6, 5.05, 7.78], [0.68, 12.73, 5.07], [11.27, 1.18, 10.72], [12.99, 7.9, 11.3], [4.75, 7.54, 1.1], [3.19, 5.06, 3.69], [5.04, 2.92, 6.48], [9.73, 11.81, 4.76], [4.04, 14.59, 0.25], [12.16, 8.02, 0.03], [1.58, 8.12, 5.87], [8.91, 9.22, 7.66], [10.83, 0.55, 6.39], [8.13, 2.96, 12.7], [7.06, 13.71, 12.17], [13.37, 13.31, 1.83], [0.51, 12.38, 9.15], [10.93, 4.43, 1.53], [3.92, 13.56, 3.7], [13.65, 9.97, 2.91], [7.09, 14.25, 6.07], [7.01, 5.42, 2.47], [5.17, 2.11, 2.94], [5.53, 10.27, 9.14], [10.75, 5.15, 12.68], [11.63, 1.56, 14.54], [6.5, 6.92, 11.03], [13.91, 4.55, 10.35], [10.38, 4.1, 5.34], [6.94, 13.29, 2.5], [7.78, 13.07, 7.97], [1.69, 7.61, 9.63], [13.1, 2.27, 3.42], [0.81, 1.93, 0.81], [3.64, 11.36, 0.24], [14.5, 14.42, 12.48], [4.28, 4.38, 9.99], [10.31, 7.62, 3.55], [6.95, 10.15, 12.82], [8.35, 7.22, 14.66], [11.9, 11.91, 10.97], [4.62, 1.66, 11.9], [4.03, 4.2, 14.61], [0.29, 10.64, 12.74], [1.12, 8.41, 0.35], [3.28, 12.75, 11.38]], "Te": [[8.51, 12.09, 0.81], [2.27, 0.99, 8.88], [13.24, 1.37, 9.12], [13.3, 13.63, 7.87], [1.95, 7.17, 12.95], [13.89, 5.78, 3.84], [7.5, 1.93, 0.27], [6.25, 7.65, 3.54], [9.27, 9.34, 13.44], [8.93, 3.72, 9.44], [8.51, 7.33, 5.3], [0.43, 2.95, 13.22]]}}, "density": {"method": "The volume that VASP's r²SCAN+rVV10 gave after the learned potential's quench.", "known_error": "It was about 4% under the measured density in 32 chalcogenide glasses and films.", "g_per_cm3": 4.38}, "thermal_conductivity": {"method": "Calculated by the harmonic theory of Allen and Feldman, in r²SCAN+rVV10 without spin, by our plane-wave PAW DFT code. That relaxed the cell's atoms again at its volume, to 0.003 eV/Å, and found its force constants by perturbation theory, at 300 eV and Γ. They were interpolated to 4×4×4 wavevectors, with the long-ranged forces of the Born charges. A mode's diffusivity sums its couplings to the others by the heat flux, and we gave that sum's delta function a Gaussian's standard deviation of 0.37 meV, which is four spacings of the lower half of the modes. The modes have Bose–Einstein statistics, and the structure is frozen at every temperature. Anharmonicity, the long free paths of sound waves, any electrons' heat and a film's interfaces are left out.", "known_error": "It usually reads low, and it failed its check on changes. For about 35 chalcogenide glasses and films at room temperature, it gave a median of about 0.75 of the measured value, and 0.6 to 1.15 for eight in ten. Most bulk selenides read about 0.7, as did Ge₂Sb₂Te₅, the best-measured film, while one laboratory's films and two Te-rich glasses mostly read high. It followed the changes among bulk Ge–Ga–Se glasses, but among like tellurides it did worse than assuming none. Other temperatures are unchecked, and many such glasses soften or crystallise below 600 K.", "cautions": ["Some of these results are doubtful; see the notes after them."], "at_300_k_w_per_m_k": 0.135, "along_x_y_and_z_at_300_k_w_per_m_k": [0.0963, 0.154, 0.154], "by_temperature_w_per_m_k": {"100 K": 0.121, "150 K": 0.129, "200 K": 0.132, "250 K": 0.134, "300 K": 0.135, "400 K": 0.136, "500 K": 0.136, "600 K": 0.137}, "notes_on_the_results": {"cautions": ["In this cell, some interpolated modes away from Γ are imaginary, and are left out."]}}, "dielectric_response": {"method": "Perturbation theory in r²SCAN+rVV10 by our DFT code, on one shifted k-point, with the ions' part from the harmonic modes at Γ. One soft mode can dominate that part in a cell.", "known_error": "These weren't checked against measurements, and defect levels in a quenched cell's gap can inflate them. In 99 chalcogenide cells the electronic constant was a median 6% above that of a method in VASP, and the static one 9%. In this cell, the program warned that the k-points may be too few for this response.", "electronic_dielectric_constant": 7.25, "static_dielectric_constant": 12.0, "mean_born_charges_e": {"Ge": 2.48, "Se": -1.05, "Te": 0.33}}, "run_times": ["r²SCAN+rVV10 relaxation, perturbation theory with a field and Allen–Feldman sums in our DFT code (100 atoms): 1,126 s on 16 vCPUs (AMD EPYC)."]}